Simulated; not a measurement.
{"step": "H2O* + F* → HF* + OH*", "face": "Rh(211)", "about": "Part of a network of reactions for the thermal atomic layer deposition of Rh on itself. The slab was cut from the crystal at rev-vdW-DF2's lattice (a = 3.811 Å), and is 8.4 Å thick, with its lowest 50% of atoms held. It has (111) terraces three atoms wide, between (100) steps. In rev-vdW-DF2's tests of this slab with Cl, CO and an adatom, a finer k-mesh than the energies' moved an energy of adsorption by up to 0.02 eV (1.3%), a wider cell (where the site was the same) by 0.006 eV (0.4%), and more held layers by 0.03 eV (1.7%), where the percentages are of those energies' mean size. The clean slab has no moment in rev-vdW-DF2, but r²SCAN+rVV10 has a magnetic state that is 2 meV an atom lower, which isn't used.", "method": "Plane-wave PAW DFT in our DFT code. rev-vdW-DF2 made the structures and vibrations, from starts that learned potentials proposed, and r²SCAN+rVV10, optB88-vdW and RPBE are single points on those structures. optB88-vdW is close kin to rev-vdW-DF2, so their agreement shows little, and RPBE has no dispersion, so it binds large fragments too weakly. A star marks what is adsorbed. Each fragment is alone in its cell on a clean face, where a film that grows is crowded and rough. Energies are electronic, with no zero-point energy unless they say so. The slab is Rh72, with its lowest 36 atoms held, in a cell of 1.07 nm² by 25 Å, with a dipole correction. Its k-mesh is 2×2 shifted for structures and 3×3 for energies, which are extrapolated from a Gaussian smearing of 0.2 eV. Each energy had a search for lower electronic states. rev-vdW-DF2's also tested for a magnet, and the other methods have spin only where it found one. Wavenumbers are with the slab held still, so by the reduced mass the stretch of a bond to one of its atoms is too low, by up to about half where that atom is much the lighter. Reactants and products are each at their lowest found, and apart, from runs that aren't among those timed here. Atoms count as bonded within 1.22 times the sum of their covalent radii plus 0.1 Å, and hollows of different stacking aren't told apart.", "search": "The learned potential PET-MAD began 18 scans and 40 guesses with the bonds half made, and refined the lowest, which it also tried at 24 other places. Another learned potential climbed from 32 copies of the lowest tops. DFT tried 3 of the lowest paths, and a lower one may exist. Moves between sites and conformers are taken to be faster than the step. One calculator jumped between all these structures, which is the likely cause of any warning on its trajectory's energy.", "known_errors": ["Against 15 barriers of small molecules on Ru, Rh, Ir and NiAl, derived from measurements (three are those of functionals that match molecular beams, one of them RPBE), the mean absolute error was 0.41 eV (46% of the mean size) in rev-vdW-DF2, 0.50 (55%) in r²SCAN+rVV10, 0.35 (39%) in optB88-vdW and 0.16 (18%) in RPBE. On average rev-vdW-DF2 put the 7 from the gas 0.56 eV (77%) too low, the 5 splittings on the surface 0.29 eV (31%) too low and the 3 recombinations 0.28 eV (22%) too high. In rev-vdW-DF2, 29 differences between them of over 0.2 eV (0.87 on average) were 58% off, and 86% had the right sign. So rev-vdW-DF2 missed our pass mark (0.2 eV and 25%, with differences under 50% off and 85% right in sign). RPBE met it. Trends between faces are barely tested. No measured case had a halogen, a precursor or a large ligand, or was on Mo or a silicide.", "A random 162 steps were searched again on PET-MAD alone, about three times as hard and from another seed. In rev-vdW-DF2 its top was over 0.1 eV lower (about 14% of a typical barrier) in 24, and that much higher in 11. Only 10 of the lower ones were converged saddles that lead to the products, and those were at most 0.5 eV lower.", "As a test of the program alone, VASP made r²SCAN+rVV10 single points on the same structures for 1099 steps of smaller fragments without spin. Its barriers differed from our DFT code's by a mean 0.004 eV (0.6% of their mean size), and by at most 0.03."], "outcome": "The top is a saddle that was converged on DFT's forces, with a negative curvature along its mode. DFT relaxations from its two sides gave the structures before and after it. Those could stop at 0.05 eV/Å, so either may be a shelf and no true minimum. The saddle's mode hardly changes the reacting O–H or H–F distance, so it's mainly another motion, such as a turn, a slide or an approach to the slab.", "top_above_the_reactants_eV": {"rev-vdW-DF2": 0.18, "r²SCAN+rVV10": 0.21, "optB88-vdW": 0.17, "RPBE": 0.24, "range": "0.07 eV, 35% of their mean size (0.04 eV without RPBE)"}, "reaction_energy_eV": {"rev-vdW-DF2": 0.15, "r²SCAN+rVV10": 0.22, "optB88-vdW": 0.17, "RPBE": 0.12, "range": "0.10 eV, 61% of their mean size (0.07 eV without RPBE)", "signs": "agree"}, "rates": {"about": "By transition-state theory, at kT/h over the highest in free energy of the top and the two sides, with no tunnelling, diffusion or count of equivalent paths. Where two fragments meet, a constant is per site, and is to be multiplied by both coverages. The adsorbate's atoms vibrate harmonically on a rigid slab, with imaginary modes and those under 50 cm⁻¹ raised to that, which understates the entropy of what is loosely bound.", "°C": [200, 300, 400], "forward": {"rev-vdW-DF2_zero_point_change_to_the_top_eV": 0.0, "rev-vdW-DF2_prefactor_over_the_top_at_300_°C_per_s": "1.4e+11", "log10_rate_constant_per_s": {"rev-vdW-DF2": [9.3, 9.6, 9.8], "r²SCAN+rVV10": [9.0, 9.3, 9.6], "optB88-vdW": [9.5, 9.7, 9.9], "RPBE": [8.7, 9.1, 9.4], "range": [0.8, 0.6, 0.5], "range_without_RPBE": [0.5, 0.4, 0.3]}}, "backward": {"rev-vdW-DF2_zero_point_change_to_the_top_eV": 0.04, "rev-vdW-DF2_prefactor_over_the_top_at_300_°C_per_s": "2.3e+11", "log10_rate_constant_per_s": {"rev-vdW-DF2": [10.7, 10.7, 10.8], "r²SCAN+rVV10": [11.1, 11.1, 11.1], "optB88-vdW": [10.9, 11.0, 11.0], "RPBE": [9.7, 10.0, 10.1], "range": [1.4, 1.1, 1.0], "range_without_RPBE": [0.4, 0.4, 0.3]}}}, "in_rev-vdW-DF2": {"apart": {"H2O*": "O to 1 Rh", "F*": "F to 2 Rh", "HF*": "no bond to the slab", "OH*": "O to 2 Rh"}, "along_the_path": {"before": {"eV_against_the_top_on_the_structures_mesh": -0.02, "parting_O1–H2_Å": 1.04, "forming_H2–F4_Å": 1.44, "bonded": "O to 1 Rh; F to 1 Rh"}, "top": {"eV_against_the_top_on_the_structures_mesh": 0.0, "parting_O1–H2_Å": 1.05, "forming_H2–F4_Å": 1.4, "bonded": "O to 1 Rh; F to 1 Rh"}, "after": {"eV_against_the_top_on_the_structures_mesh": -0.16, "parting_O1–H2_Å": 1.51, "forming_H2–F4_Å": 0.99, "bonded": "O to 2 Rh"}}, "at_the_top": {"bonds_to_the_slab_Å": {"O1–Rh(s)": [2.16], "F4–Rh(s)": [2.08]}, "own_bonds_Å": {"O1–H2": 1.05, "O1–H3": 0.97}, "bader_charge_e": -0.59, "bader_charges_e": {"O1": -1.13, "H2": 0.65, "H3": 0.57, "F4": -0.68}, "work_function_eV": {"clean": 5.15, "with_it": 4.86}, "d_band_centre_of_the_bonded_atoms_when_clean_eV": -1.73, "largest_move_of_a_slab_atom_Å": 0.07, "wavenumbers_cm-1": "75i 87 112 253 338 405 426 668 1047 1493 2276 3679", "structure_Å": "O1 0.00 0.00 1.97; H2 -0.79 -0.69 1.91; H3 0.55 -0.16 2.76; F4 -1.83 -1.47 1.38; Rh(s) 0.89 -0.26 0.02; Rh(s) -1.59 -1.10 -0.66"}}, "run_times": ["a search for a fragment's poses with the learned potential PET-MAD (75 atoms): 147 s on 16 vCPUs (AMD EPYC).", "a search for a step's saddles with the learned potential PET-MAD (76 atoms): 2,240 s on 16 vCPUs (Intel Xeon).", "rev-vdW-DF2 search for a saddle and its ends in our DFT code, with the learned potential PET-MAD choosing the steps, 2 runs (76 atoms): 468 to 1,370 s each on 16 vCPUs (Intel Xeon).", "rev-vdW-DF2 relaxation of a slab in our DFT code (72 atoms): 34 s on 16 vCPUs (AMD EPYC).", "rev-vdW-DF2 single point on a slab in our DFT code, with a search for lower electronic states, 3 runs (72 to 76 atoms): 25 to 1,019 s each on 16 vCPUs (AMD EPYC, Intel Xeon).", "r²SCAN+rVV10 single point on a slab in our DFT code, with a search for lower electronic states, 2 runs (72 to 76 atoms): 122 to 455 s each on 16 vCPUs (AMD EPYC, Intel Xeon).", "optB88-vdW single point on a slab in our DFT code, with a search for lower electronic states, 2 runs (72 to 76 atoms): 38 to 90 s each on 16 vCPUs (AMD EPYC, Intel Xeon).", "RPBE single point on a slab in our DFT code, with a search for lower electronic states, 2 runs (72 to 76 atoms): 29 to 40 s each on 16 vCPUs (AMD EPYC).", "searches for saddles and their ends with a learned potential, and not DFT (76 atoms): 48 s on one shared H100.", "rev-vdW-DF2 force constants of an adsorbate by finite differences in our DFT code (76 atoms): 1,156 s on 16 vCPUs (Intel Xeon)."]}